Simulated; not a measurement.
{"formula": "MgZn7O8", "space_group": "P3m1", "property": "point defect", "of": {"defect": "interstitial H"}, "method": {"name": "HSE06 supercell at one k-point, with the atoms held where r²SCAN left them after a search in PBEsol, and corrected for its size", "program": "VASP 6.6.1, with our DFT code for the band gap and the permittivities, and pydefect 0.10.1 for the correction", "known_error": "Hydrogen's levels were 0.09 eV from measured ones on average in eight semiconductors."}, "notes": ["Charges from +1 to −1 were calculated, in a supercell of 96 atoms whose images lie 10.4 Å apart. There, at one mean-value k-point, away from Γ, VASP relaxed twelve defect structures with PBEsol, and then, with r²SCAN, the best at each charge that the defect held. A relaxation stops, often at its first step in the second functional, once it is predicted to gain under 4 meV more in the first or 8 meV in the second, and that gain is counted. One that runs out of steps may have up to 50 meV left. The size correction (after Kumagai and Oba) uses a static permittivity of 8.2 to 9.1 by axis.", "Only its likeliest places were calculated, so a lower one may have been missed. Only the nearest neighbours are listed, so longer bonds may be left out.", "The remaining notes are on the crystal's structure and ground state.", "The gap of an oxide of Zn, Cd, In or tetravalent Sn in r²SCAN is often half the real one."], "caution": "Some of these results are doubtful; see the notes after them.", "structure": {"cell": {"a": 6.478, "c": 5.199}, "sites": [["Mg", "1a", 0, 0, 0], ["Zn", "1b", "1/3", "2/3", 0.4987], ["Zn", "3d", 0.5007, 0.4993, 0.998], ["Zn", "3d", 0.8332, 0.1668, 0.5005], ["O", "1a", 0, 0, 0.3792], ["O", "1b", "1/3", "2/3", 0.8799], ["O", "3d", 0.5001, 0.4999, 0.3796], ["O", "3d", 0.8342, 0.1658, 0.8809]], "relaxed_in": "r²SCAN", "starting_structure": "a calculated one from the Materials Project"}, "values": {"host_band_gap_eV": 2.82, "stable_charges": [1, 0], "transition_levels": [{"charges": "+1/0", "above_valence_band_eV": 2.77, "below_conduction_band_eV": 0.04, "kind": "shallow donor"}]}, "ground_state": {"method": "r²SCAN", "program": "our DFT code", "energy_above_hull_meV_per_atom": 12, "magnetic_order": "none"}, "notes_on_the_results": {"notes": ["VASP then ran HSE06 on two of the defect's structures and on the perfect cell, with the atoms held. Those are the states that were stable in r²SCAN or might become so, and the hybrid hasn't tested any other charge. The valence-band top is the perfect cell's highest level, moved by r²SCAN's step from its k-point to the true top, and the gap of 2.8 eV is HSE06's by our DFT code.", "As the Fermi level rises through the gap, the defect's charge goes from +1 to 0. (+1/0) is shallow: no deeper state of its electron was found, and a hydrogen-like model with a calculated band mass of 0.23 free-electron masses binds it by roughly 0.044 eV. No negative state was found to be stable in the gap.", "Counting from the valence-band top, the study from r²SCAN's energies, in the same gap, has (+1/0) shallow, about 0.044 eV from the conduction-band bottom by a hydrogen-like model.", "At a charge of +1, it has 1 O at 0.96 Å, and one Zn atom has moved 0.8 Å away from it.", "In HSE06 some of the charge is in a band at a charge of 0, so that state is left out.", "These further numbers aren't settled. A state at a charge of 0 isn't counted, since some of the charge is in a band. If it is counted, then by HSE06's own states, at +1 and 0, (+1/0) lies 0.33 eV inside the conduction band. The energy of so spread an electron depends on the cell. At its one k-point, the perfect crystal's lowest empty level lies 0.69 eV above the conduction-band bottom, and the electron gains up to 0.12 eV by exchange with itself.", "A shallow level's depth isn't the hybrid's own, since the model takes its mass and permittivity from the study in r²SCAN. HSE06 often makes so wide a gap too narrow, by a few tenths of an eV or, in the widest, by over 2 eV, so levels may lie further from one edge or both than is given, and one just inside the true gap may be missed."]}, "run_times": {"this_property": ["Our DFT code, r²SCAN single point (16 atoms, 60 k-points): 10 s on 4 vCPUs (Intel Xeon 6975P-C).", "Our DFT code, HSE06 single point (16 atoms, 60 k-points): 25 s on 16 vCPUs (AMD EPYC).", "Our DFT code, r²SCAN single point with band energies (16 atoms, 150 k-points, bands at 4 k-points): 10 s on 4 vCPUs (AMD EPYC).", "Our DFT code, r²SCAN DFPT Γ-point phonons, permittivity and Born charges with their ground state (16 atoms, 150 k-points, further k-points of its own for the field's response): 1.8 min on 16 vCPUs (Intel Xeon).", "pydefect, finite-size charge corrections, 13 runs: 1 to 4 s each on 4 vCPUs, summing to 31 s.", "Its runs, timed or not, include those on the perfect crystal, and the semilocal search for the defect's structures."]}}